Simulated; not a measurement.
{"formula": "AuGeSi", "space_group": "Amm2", "property": "Mössbauer parameters", "of": {"nucleus": "197Au"}, "method": {"name": "r²SCAN", "program": "dft", "known_error": "Those of linear gold(I) were 11 to 38% too small, and those of square-planar gold(III) up to 1.9 mm/s off, most of all where the measured one is near zero."}, "notes": ["Spin–orbit coupling is left out, which can move the gradients at and beside Au. In our tests it moved some heavy elements' by next to nothing, and Bi's in Bi₂Se₃ by over half.", "Where the asymmetry is near 1, the signs and Vzz's axis say little.", "The line was fitted to shifts from −1.47 to +2.45 mm/s, so one outside that range may be further off."], "structure": {"cell": {"a": 3.163, "b": 3.895, "c": 10.451}, "sites": [["Au", "2a", 0, 0, 0], ["Ge", "2b", 0.5, 0, 0.1932], ["Si", "2b", 0.5, 0, 0.8243]], "relaxed_in": "r²SCAN", "starting_structure": "a calculated one from the Alexandria database"}, "values": {"sites": {"Au": {"isomer_shift_mm_per_s": null, "quadrupole_splitting_mm_per_s": 5.4, "Vzz_1e21_V_per_m2": 45.2, "asymmetry": 0.9, "Vzz_axis": "along b"}}}, "ground_state": {"method": "r²SCAN", "program": "dft", "energy_above_hull_meV_per_atom": 84, "magnetic_order": "none"}, "notes_on_the_results": {"notes": ["The parameters are for atoms at rest. Velocities are for the γ ray of 77.3 keV. The splitting has the sign of eQVzz, for the ground level's tabulated quadrupole moment Q of +547 mb (Stone, IAEA, INDC(NDS)-0833, 2021).", "At Au the isomer shift comes out as +4.17 mm/s.", "By Löwdin's projections in the DFT code, Au's d orbitals hold 9.57 electrons, and dxy + dx²−y² − (dxz + dyz)/2 − dz² is −0.25, with z along the axis of Vzz. These counts move charge from anions to cations, so they compare only between sites with like neighbours, and to about 0.03 electron. A positive imbalance makes Vzz more positive, but uneven p orbitals, which aren't counted, often outweigh it.", "The isomer shift is against a source in Pt, from the density at the nucleus by a straight line that is fitted to the measured shifts of 12 sites. It misses those by nearly a fifth of their range, so the shift isn't given as a value."]}, "run_times": {"this_property": ["r²SCAN single point with electric field gradients (3 atoms, 16,000 k-points): 3.5 min on 4 vCPUs (Intel Xeon).", "r²SCAN single point with electric field gradients on a coarser k-mesh as a check (3 atoms, 6,144 k-points): 75 s on 4 vCPUs (Intel Xeon).", "r²SCAN single point (3 atoms, 3,234 k-points): 31 s on 4 vCPUs (AMD EPYC).", "Together these used 21 vCPU-minutes."]}}